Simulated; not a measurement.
{"film": "amorphous In–Ga–Sn oxide (In:Ga:Sn = 4:1:1)", "defect": "one added H", "series": "Added H atoms in amorphous In–Ga–Sn oxide (In:Ga:Sn = 4:1:1), from site to site", "method": "Plane-wave PAW DFT in our DFT code, at the one k-point (¼, ¼, ¼) and at the film's own fixed lattice. r²SCAN found the structures, with the middle of a smooth cutoff at 330 eV in the searches and then at 540 eV. HSE06, DD-PBE0 and HISS are single points at those structures, at 510 eV. DD-PBE0 has 1/ε∞ = 0.254 of exact exchange, by the film's calculated ε∞, and HISS is a double range-separated hybrid. An even number of electrons was relaxed without spin, and then tested for a lower magnetic state in r²SCAN, but in the hybrids only at saddles with a narrow gap. \"HSE06, relaxed\" is no single point, but has each structure converged again in HSE06. At each charge DFT relaxed starting structures about the site, and for a full shell that stayed there a learned potential proposed more. The lowest form at the site was taken, which needn't be the lowest in the cell. Where hops were searched, it then settled, step by step, into any lower minimum that it reaches with its electrons kept, either over less than 0.2 eV or, if that minimum is no hop away, by a way no higher than its lowest hop. Values are for the settled form unless they say otherwise. H was searched throughout one sphere, of radius 3.5 Å about an O, so its forms lie at different places. At +1 it's a hydroxyl. At −1 it was searched as H⁻ on metal, and separately as a hydroxyl beside two electrons that metals trap within 4.2 Å of the H, and a level takes the lower of those in each method unless it says otherwise. That second search mostly began by drawing two metals together as the O between them made way, or by making room for a lone pair on any Sn, Sb or Ge. It had no learned potential, hops or settling, so how fast its form arises is unknown, and charge 0 wasn't started from it. A hop moves an O or H by over 1.5 Å to another site, or changes what an H is bonded to. It keeps any trapped electrons at every minimum and saddle on its way, and in r²SCAN has a barrier back of at least 0.15 eV. Its barrier is r²SCAN's highest saddle over the start, with no zero-point energy or correction for images. Where it has several, those within 0.1 eV of that one were tested too, and some lower ones, as where its prefactor is large. Its rate adds the waiting time over any of them that lengthens the wait by a quarter or more in some method. An untested one may still be the slowest. A rate is along that one way, and counts no time in any minimum but the start. A hop's end may fall further. A single hop may be undone, so these aren't the activation energies of diffusion. Climbing-image nudged elastic bands (NEBs) ran towards the likeliest neighbouring minima. A saddle was sought at each hump, and any that converged was relaxed down both sides, until saddles, or NEBs with no hump, joined the two ends, or a few rounds had run. The lowest hops found are given, with each sort of end in turn. Rates are from harmonic transition-state theory with quantum modes and no thermal expansion, times Skodje and Truhlar's tunnelling factor for a parabolic barrier. A prefactor is one saddle's rate divided by exp(−barrier/kT), so it includes the zero-point energy, which the barrier leaves out. Every method's rate has r²SCAN's prefactor, in which any other mode within 15 cm⁻¹ of zero counts as 15. The modes are the whole cell's, at the lower cutoff. Structures and charges are r²SCAN's. A metal counts as bonded to O and to H within 2.65 and 2.45 Å for In, 2.35 and 2.2 Å for Ga and 2.6 and 2.35 Å for Sn. A bond to O is broken or made if it passes that by 0.15 Å on both sides. Coordinates are in Å from the O, the vacant site, the H or the middle of two H.", "film's_making": "The film is modelled by 6 cubic and periodic cells of 155 atoms, with no surface and no hydrogen of their own. They're fully oxidised (In at +3, Ga at +3, Sn at +4), so no cation dopes them, and they have no carriers. A learned potential cooled each from a melt, at 30 K/ps from 1,900 to 700 K, at no pressure. Its cations began mixed at random, and cells so small can't show whether they would separate. r²SCAN relaxed the cells to zero pressure, though a cube keeps a shear stress, mostly of 1 to 2 GPa, and aged them: it put a vacancy (neutral, and +2) or a proton at each O, or a hydride beside each metal atom, relaxed, undid that and relaxed again, and kept forms that were over 0.04 eV lower with no O–O or metal–metal bond. A wider search can still find lower ones. A sputtered or ALD film isn't made so, and its structure may differ.", "known_errors": "A random sample of defects was repeated, across some tens of amorphous oxides of In or Sn with various other cations. At the same structures, 55 r²SCAN barriers differed in VASP by 0.04 eV (root mean square; 5% of their mean). Against the RPA at the same structures, 227 barriers differed by 14% of their mean in r²SCAN, 8% in HSE06, 7% in DD-PBE0 and 18% in HISS (root mean squares). On average r²SCAN's were 7% lower, and HISS's 7% higher. The following tests are of the same methods in amorphous In–Ga–Zn oxides, and not in this film. At 34 sites r²SCAN's search was repeated with twice the effort and another seed. Of their 50 lowest barriers, 37 stayed within 0.05 eV. The rest moved by a median of 24%, and three several-fold, mostly as the defect began in another form. At the full cutoff and with opposite finite differences, 12 hops' r²SCAN prefactors moved by 0.08 of a decade (root mean square; 20%), but the harmonic approximation itself wasn't tested. Converged again in cells eight times as large, in r²SCAN at the lower cutoff, 61 barriers moved by 0.10 eV (root mean square; 12% of their mean), and most where the defect rearranges the film widely. Nine more had saddles whose filled level lay over r²SCAN's conduction edge or within 0.3 eV of it, and at least four of those ionised. Even with their electrons kept at the defect, the nine fell by 25% on average (17% in HSE06 at those structures), and two by over 75%. ", "lab_check": "Nothing that this method gives for defects in this film has been checked against measurements. Against six measured amorphous oxides with Sn or Mg, HSE06's gaps were on average 31% too narrow, and HISS's and DD-PBE0's 12 and 15% off (root mean squares). What follows is of the same method in oxides of In, Ga and Zn alone. We found no measurement of single hops in a film, or of H⁻'s, so only H⁺'s long-range diffusion was tested. For H⁺ in crystalline In₂O₃, HSE06's diffusivity at 450 °C was 6 times the measured one, within our bar of 30 times, but its activation energy was 44% (0.21 eV) too high, which misses our bar of 25%. In amorphous InGaZnO₄, HSE06's diffusivity (a geometric mean of eight cells) was off from four measured ones by a factor of 12 (from the logarithms' root mean square), within the bar of 30, being about 12 times too low at 100 °C and 19 times too high at 400. Its activation energy was 54% (0.44 eV) over the slope through those four, which misses the bar of 25%, and the other methods' were 46 to 68% over. The search was widened after the first comparison, in which HSE06 had a factor of 14 and 61%. The four are from one study, by way of a later paper's figure, of films rich in H whose ratio we took to be 1:1:1, and don't lie on one line: deuterium's slope up to 200 °C is 0.89 eV, and H's from 300 °C is 1.29. In crystalline ZnO, where we set no bar as measured slopes disagree, HSE06's diffusivity at 300 °C was about 85 times two measured ones, which traps may lower. Models of films' anneals and transistors' drift that were built on like calculations have missed their tests against measurements.", "cell": {"atoms": "In40 Ga10 Sn10 O95", "side_Å": 12.66, "film's_density_g/cm³": 6.61}, "site": "cell 5, site 152, an O that was chosen at random, apart from its cell's others", "charges": [{"charge": "+1", "start": {"hydrogen_is": "a hydroxyl", "hydrogen": [{"nearest_O_Å": 0.998, "next_O_Å": 1.65, "between_those_O_Å": 2.59, "nearest_O's_metals": "In at 2.15 Å (5 O), Ga at 2.17 Å (5 O), In at 2.23 Å (6 O)", "Bader_charge_e": 0.62}]}, "search": "32 relaxations at neighbouring places, 46 NEBs and 52 saddles", "hops": [{"hop": "the proton moves to another O", "saddles_on_the_way": 2, "H_moves_Å": [1.89], "film's_change": {"furthest_move": "O by 1.43 Å", "move_over_0.5_Å": "4 O and 2 In", "bonds_broken": "4 In–O", "bonds_made": "4 In–O and 1 Ga–O"}, "saddle": {"its_unstable_mode_moves_most": "H", "hydrogen": [{"nearest_O_Å": 1.208, "next_O_Å": 1.24, "between_those_O_Å": 2.39, "nearest_O's_metals": "Ga at 2.08 Å (5 O), In at 2.15 Å (5 O), In at 2.23 Å (6 O)", "Bader_charge_e": 0.6}], "atoms_within_3.5_Å_of_the_moving_H_xyz": "H 0.00 0.00 0.00; O 0.32 1.15 -0.20; O -0.07 -1.21 -0.24; In 0.37 0.20 -2.13; In 1.19 -1.67 1.39; O -2.58 -0.20 -0.68; In -2.08 -1.90 0.52; O 2.46 0.07 1.47; In 2.35 1.92 0.27; Ga -0.37 2.93 -1.01; O 0.23 -0.66 3.05; In -2.90 1.56 0.29; O -0.76 2.01 -2.55; O -1.09 -0.86 -3.15; O -1.36 3.16 0.55", "imaginary_wavenumber_cm⁻¹": 982}, "end": {"hydrogen_is": "a hydroxyl", "hydrogen": [{"nearest_O_Å": 0.994, "next_O_Å": 1.73, "between_those_O_Å": 2.68, "nearest_O's_metals": "In at 2.15 Å (6 O), In at 2.30 Å (6 O), In at 2.59 Å (6 O)", "Bader_charge_e": 0.6}]}, "end_over_the_start_eV": {"r²SCAN": 0.71, "HSE06": 0.7, "DD-PBE0": 0.71, "HISS": 0.75, "HSE06, relaxed": 0.7}, "barrier_eV": {"r²SCAN": 0.89, "HSE06": 0.92, "DD-PBE0": 0.93, "HISS": 1.03, "HSE06, relaxed": 0.92}, "barrier's_range_across_methods": {"eV": 0.14, "percent_of_their_mean": 15}, "zero-point_change_eV": -0.13, "rates": {"100 °C": {"prefactor_THz": 720.0, "log10_of_the_rate_per_second": {"r²SCAN": 2.8, "HSE06": 2.4, "DD-PBE0": 2.3, "HISS": 1.0, "HSE06, relaxed": 2.4}, "range_in_decades": 1.9, "H's_rate_over_D's": 3.2}, "250 °C": {"prefactor_THz": 240.0, "log10_of_the_rate_per_second": {"r²SCAN": 5.8, "HSE06": 5.5, "DD-PBE0": 5.4, "HISS": 4.5, "HSE06, relaxed": 5.5}, "range_in_decades": 1.3, "H's_rate_over_D's": 2.4}, "400 °C": {"prefactor_THz": 140.0, "log10_of_the_rate_per_second": {"r²SCAN": 7.5, "HSE06": 7.2, "DD-PBE0": 7.2, "HISS": 6.4, "HSE06, relaxed": 7.2}, "range_in_decades": 1.0, "H's_rate_over_D's": 2.0}}}, {"hop": "the proton moves to another O", "saddles_on_the_way": 2, "H_moves_Å": [2.32], "film's_change": {"furthest_move": "O by 1.46 Å", "move_over_0.5_Å": "4 O and 2 In", "bonds_broken": "4 In–O", "bonds_made": "4 In–O and 1 Ga–O"}, "saddle": {"its_unstable_mode_moves_most": "H", "hydrogen": [{"nearest_O_Å": 1.197, "next_O_Å": 1.28, "between_those_O_Å": 2.47, "nearest_O's_metals": "In at 2.07 Å (5 O), In at 2.15 Å (6 O), In at 2.64 Å (6 O)", "Bader_charge_e": 0.59}], "atoms_within_3.5_Å_of_the_moving_H_xyz": "H 0.00 0.00 0.00; O -1.09 -0.46 -0.19; O 1.10 0.64 0.04; In 1.43 -0.36 -1.78; In -1.96 1.25 0.60; O 1.08 -2.17 -0.47; Ga 0.63 2.43 -0.78; In -1.09 -2.40 0.73; O 0.34 1.57 -2.37; O -0.35 2.77 0.79; O -0.07 -1.26 -2.94; In 2.13 -2.08 1.41; O -1.65 1.28 2.60; In -2.13 -1.08 -2.55", "imaginary_wavenumber_cm⁻¹": 969}, "end": {"hydrogen_is": "a hydroxyl", "hydrogen": [{"nearest_O_Å": 0.997, "next_O_Å": 1.72, "between_those_O_Å": 2.65, "nearest_O's_metals": "In at 2.11 Å (5 O), In at 2.31 Å (5 O), In at 2.40 Å (6 O)", "Bader_charge_e": 0.6}]}, "end_over_the_start_eV": {"r²SCAN": 0.73, "HSE06": 0.79, "DD-PBE0": 0.8, "HISS": 0.91, "HSE06, relaxed": 0.78}, "barrier_eV": {"r²SCAN": 0.95, "HSE06": 1.04, "DD-PBE0": 1.05, "HISS": 1.22, "HSE06, relaxed": 1.03}, "barrier's_range_across_methods": {"eV": 0.26, "percent_of_their_mean": 25}, "zero-point_change_eV": -0.15, "rates": {"100 °C": {"prefactor_THz": 4800.0, "log10_of_the_rate_per_second": {"r²SCAN": 2.8, "HSE06": 1.6, "DD-PBE0": 1.5, "HISS": -0.7, "HSE06, relaxed": 1.7}, "range_in_decades": 3.5, "H's_rate_over_D's": 3.8}, "250 °C": {"prefactor_THz": 1400.0, "log10_of_the_rate_per_second": {"r²SCAN": 6.0, "HSE06": 5.1, "DD-PBE0": 5.0, "HISS": 3.4, "HSE06, relaxed": 5.2}, "range_in_decades": 2.5, "H's_rate_over_D's": 2.6}, "400 °C": {"prefactor_THz": 780.0, "log10_of_the_rate_per_second": {"r²SCAN": 7.8, "HSE06": 7.1, "DD-PBE0": 7.0, "HISS": 5.8, "HSE06, relaxed": 7.2}, "range_in_decades": 2.0, "H's_rate_over_D's": 2.2}}}, {"hop": "the proton moves to another O", "saddles_on_the_way": 3, "H_moves_Å": [3.54], "film's_change": {"furthest_move": "O by 1.40 Å", "move_over_0.5_Å": "5 O and 1 In", "bonds_broken": "5 In–O", "bonds_made": "5 In–O and 1 Ga–O"}, "saddle": {"its_unstable_mode_moves_most": "H", "hydrogen": [{"nearest_O_Å": 1.148, "next_O_Å": 1.24, "between_those_O_Å": 2.32, "nearest_O's_metals": "Ga at 1.87 Å (5 O), In at 2.11 Å (6 O), In at 2.32 Å (6 O)", "Bader_charge_e": 0.59}], "atoms_within_3.5_Å_of_the_moving_H_xyz": "H 0.00 0.00 0.00; O 0.07 1.07 -0.42; O -0.46 -0.87 0.75; Ga -1.76 0.88 -0.07; In 1.42 -0.42 1.62; In -0.94 -2.18 -0.78; O -2.15 -0.33 -1.34; O 1.97 1.67 1.42; In 0.79 1.71 -2.29; O 1.05 -2.35 -1.59; In 0.21 3.03 0.81; O -2.59 0.90 1.57; O 2.86 -1.42 0.49; O 2.71 0.93 -1.75; O -1.96 2.77 -0.11", "imaginary_wavenumber_cm⁻¹": 583}, "end": {"hydrogen_is": "a hydroxyl", "hydrogen": [{"nearest_O_Å": 0.979, "next_O_Å": 2.01, "between_those_O_Å": 2.94, "nearest_O's_metals": "Ga at 2.00 Å (5 O), In at 2.13 Å (6 O), In at 2.45 Å (6 O)", "Bader_charge_e": 0.58}]}, "end_over_the_start_eV": {"r²SCAN": 0.77, "HSE06": 0.81, "DD-PBE0": 0.81, "HISS": 0.9, "HSE06, relaxed": 0.81}, "barrier_eV": {"r²SCAN": 1.53, "HSE06": 1.5, "DD-PBE0": 1.51, "HISS": 1.57, "HSE06, relaxed": 1.51}, "barrier's_range_across_methods": {"eV": 0.07, "percent_of_their_mean": 4}, "zero-point_change_eV": -0.09, "rates": {"100 °C": {"prefactor_THz": 250.0, "log10_of_the_rate_per_second": {"r²SCAN": -6.3, "HSE06": -5.9, "DD-PBE0": -6.0, "HISS": -6.8, "HSE06, relaxed": -5.9}, "range_in_decades": 0.9, "H's_rate_over_D's": 2.9}, "250 °C": {"prefactor_THz": 120.0, "log10_of_the_rate_per_second": {"r²SCAN": -0.7, "HSE06": -0.4, "DD-PBE0": -0.5, "HISS": -1.1, "HSE06, relaxed": -0.5}, "range_in_decades": 0.6, "H's_rate_over_D's": 2.2}, "400 °C": {"prefactor_THz": 77.0, "log10_of_the_rate_per_second": {"r²SCAN": 2.4, "HSE06": 2.6, "DD-PBE0": 2.6, "HISS": 2.1, "HSE06, relaxed": 2.6}, "range_in_decades": 0.5, "H's_rate_over_D's": 1.9}}}], "notes": ["The search ended while the defect was still finding lower forms, so few of this one's hops were tried."]}, {"charge": "−1", "start": {"hydrogen_is": "H on metal", "hydrogen": [{"nearest_O_Å": 2.486, "its_metals": "Sn at 1.81 Å (5 O)", "Bader_charge_e": -0.44}]}, "search": "22 relaxations at neighbouring places, 13 NEBs and 21 saddles", "ionising": "It can give electrons to the conduction band, as it becomes a hydroxyl. In r²SCAN the lowest such way found has its top 0.83 eV over the start. That is only an upper bound, and has no rate, since the band lies well over its true edge at this k-point. That way is lower than any hop that was found at this charge, so in r²SCAN it would probably ionise first.", "hops": [{"hop": "H moves among the metals", "saddles_on_the_way": 2, "H_moves_Å": [3.9], "film's_change": {"furthest_move": "O by 0.85 Å", "move_over_0.5_Å": "2 O and 1 In", "bonds_broken": "2 In–O", "bonds_made": "3 In–O and 1 Sn–O"}, "saddle": {"its_unstable_mode_moves_most": "H", "hydrogen": [{"nearest_O_Å": 2.007, "its_metals": "In at 1.72 Å (5 O), In at 2.35 Å (5 O)", "Bader_charge_e": -0.35}], "atoms_within_3.5_Å_of_the_moving_H_xyz": "H 0.00 0.00 0.00; In -1.48 0.60 0.64; O 1.94 0.39 0.30; Ga 1.09 1.98 -0.48; O -1.75 -1.49 -0.32; In 1.70 -0.73 -1.44; O 0.75 1.21 -2.12; O 0.07 2.41 1.03; O 1.30 -2.50 -0.19; In -0.77 -2.91 0.86; O -1.34 0.80 2.72; O 0.26 -1.65 -2.71; O -2.22 2.22 -0.52; In -1.90 -1.44 -2.40", "imaginary_wavenumber_cm⁻¹": 278}, "end": {"hydrogen_is": "H on metal", "hydrogen": [{"nearest_O_Å": 2.254, "its_metals": "Ga at 1.67 Å (5 O), In at 1.92 Å (5 O)", "Bader_charge_e": -0.47}]}, "end_over_the_start_eV": {"r²SCAN": 0.77, "HSE06": 0.87, "DD-PBE0": 0.88, "HISS": 1.05, "HSE06, relaxed": 0.85}, "barrier_eV": {"r²SCAN": 1.12, "HSE06": 1.14, "DD-PBE0": 1.15, "HISS": 1.29, "HSE06, relaxed": 1.13}, "barrier's_range_across_methods": {"eV": 0.17, "percent_of_their_mean": 15}, "zero-point_change_eV": -0.04, "rates": {"100 °C": {"prefactor_THz": 140.0, "log10_of_the_rate_per_second": {"HSE06": -1.2, "DD-PBE0": -1.4, "HISS": -3.3, "HSE06, relaxed": -1.1}, "range_in_decades": 2.2, "H's_rate_over_D's": 1.2}, "250 °C": {"prefactor_THz": 130.0, "log10_of_the_rate_per_second": {"HSE06": 3.2, "DD-PBE0": 3.0, "HISS": 1.7, "HSE06, relaxed": 3.3}, "range_in_decades": 1.6, "H's_rate_over_D's": 1.2}, "400 °C": {"prefactor_THz": 130.0, "log10_of_the_rate_per_second": {"HSE06": 5.6, "DD-PBE0": 5.5, "HISS": 4.5, "HSE06, relaxed": 5.7}, "range_in_decades": 1.2, "H's_rate_over_D's": 1.2}}, "notes": ["At the saddle, in r²SCAN, the highest filled level lies over the conduction edge or within 0.3 eV of it, so in a larger cell the band may take its electrons."]}, {"hop": "H moves among the metals", "saddles_on_the_way": 2, "H_moves_Å": [3.92], "film's_change": {"furthest_move": "O by 0.80 Å", "move_over_0.5_Å": "3 O", "bonds_broken": "2 In–O", "bonds_made": "2 In–O and 1 Sn–O"}, "saddle": {"its_unstable_mode_moves_most": "H", "hydrogen": [{"nearest_O_Å": 2.105, "its_metals": "In at 1.72 Å (4 O), In at 1.95 Å (6 O)", "Bader_charge_e": -0.4}], "atoms_within_3.5_Å_of_the_moving_H_xyz": "H 0.00 0.00 0.00; In -1.00 0.74 1.18; In 1.63 -0.77 -0.74; O -0.38 -1.63 -1.28; Ga -1.03 0.07 -2.01; O 1.88 -0.27 1.35; O -2.27 0.45 -0.64; O 0.71 0.48 -2.41; O 0.25 2.42 0.80; O 2.46 1.41 -0.74; In 0.67 2.54 -1.31; O -0.90 -0.80 2.79; In 1.09 -1.87 2.38; In 2.32 1.75 1.39; O 1.69 -2.74 0.35; O -1.38 2.21 -2.25", "imaginary_wavenumber_cm⁻¹": 219}, "end": {"hydrogen_is": "H on metal", "hydrogen": [{"nearest_O_Å": 2.307, "its_metals": "Ga at 1.79 Å (5 O), In at 1.87 Å (5 O), In at 2.06 Å (5 O), In at 2.37 Å (6 O)", "Bader_charge_e": -0.51}]}, "end_over_the_start_eV": {"r²SCAN": 0.5, "HSE06": 0.61, "DD-PBE0": 0.62, "HISS": 0.8, "HSE06, relaxed": 0.6}, "barrier_eV": {"r²SCAN": 1.26, "HSE06": 1.25, "DD-PBE0": 1.26, "HISS": 1.33, "HSE06, relaxed": 1.24}, "barrier's_range_across_methods": {"eV": 0.09, "percent_of_their_mean": 7}, "zero-point_change_eV": -0.02, "rates": {"100 °C": {"prefactor_THz": 270.0, "log10_of_the_rate_per_second": {"r²SCAN": -2.6, "HSE06": -2.5, "DD-PBE0": -2.6, "HISS": -3.6, "HSE06, relaxed": -2.3}, "range_in_decades": 1.2, "H's_rate_over_D's": 1.0}, "250 °C": {"prefactor_THz": 320.0, "log10_of_the_rate_per_second": {"r²SCAN": 2.4, "HSE06": 2.4, "DD-PBE0": 2.3, "HISS": 1.7, "HSE06, relaxed": 2.5}, "range_in_decades": 0.9, "H's_rate_over_D's": 1.0}, "400 °C": {"prefactor_THz": 350.0, "log10_of_the_rate_per_second": {"r²SCAN": 5.1, "HSE06": 5.2, "DD-PBE0": 5.1, "HISS": 4.6, "HSE06, relaxed": 5.2}, "range_in_decades": 0.7, "H's_rate_over_D's": 1.1}}}]}], "note_on_the_runs": "A run of rough relaxations has up to four, with the time of all and the steps of the longest.", "run_times": ["rough r²SCAN relaxations of a search, in our DFT code, 15 runs (156 atoms): 117 to 1,033 s each on 4 vCPUs (AMD EPYC, Intel Xeon).", "rough r²SCAN bands, with their saddles and descents, in our DFT code, 59 runs (156 atoms): 307 to 6,014 s each on 4 vCPUs (AMD EPYC, Intel Xeon).", "r²SCAN saddle search and single point, in our DFT code, 6 runs (156 atoms): 134 to 1,924 s each on 8 vCPUs (AMD EPYC, Intel Xeon).", "single points in HSE06, DD-PBE0, HISS, with the search for lower states, in our DFT code, 10 runs (156 atoms): 39 to 106 s each on one H100.", "HSE06 saddle search and single point, in our DFT code, 5 runs (156 atoms): 27 to 36 s each on one H100.", "r²SCAN relaxation and single point, in our DFT code, 5 runs (156 atoms): 191 to 218 s each on 8 vCPUs (AMD EPYC).", "HSE06 relaxation and single point, in our DFT code, 5 runs (156 atoms): 22 to 28 s each on one H100.", "the whole cell's rough r²SCAN force constants, by finite differences, in our DFT code, 8 runs (156 atoms): 164 to 214 s each on one H100.", "single points in r²SCAN, HSE06, DD-PBE0, HISS, with the search for lower states, in our DFT code, 2 runs (156 atoms): 38 to 50 s each on one H100."]}